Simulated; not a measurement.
{"formula": "Am(H2SO4)2(HSO4)2", "space_group": "P-1", "property": "relaxed structure and formation energy", "method": {"name": "r²SCAN+rVV10", "program": "dft", "known_error": "On molecular and organic crystals with hydrogen in our tests, none with a Hubbard U, it put 14 formation energies 0.1 eV per atom below their measured enthalpies, and made volumes 5% too small, on average."}, "notes": ["DFT took every step of the relaxation. No distortion of lower symmetry was looked for, except any that an order of spins or orbitals brings, so the crystal may be unstable against one.", "The values with spin–orbit coupling rest on a further run, with no atom moved and the spins started along c. All the others leave it out. With Pa to Cm we haven't tested the coupling's effect on the formation energy against measurement, and it can differ much between functionals and between programs.", "The hull is built from a list of measured and predicted phases of these elements, in the same method. Most of those were relaxed by a learned potential and then loosely by DFT, which in a few left the potential's cell as it was.", "In our tests the cohesive energies of Th to Cm missed by up to 1 eV per atom.", "The density takes Am's mass number as 243.", "The formation energy leaves out zero-point energy, which matters with so much hydrogen.", "A label such as H1 counts that element's sites, in the structure's order.", "Nearly all the compounds of Am from which the hull is built are copies of like elements' compounds, so a missing competing phase is likelier than usual.", "A partly filled 5f shell has several states in r²SCAN, and a calculation can end in one that is up to 0.1 eV per atom above the lowest, with another gap and another ranking of the magnetic orders. In our tests against measurement, r²SCAN bound trivalent americium too weakly, by about 0.8 eV for each Am atom, and tetravalent by 0.4. So it can make americium divalent where it really isn't.", "The moments on americium are the spins alone, without the orbital moment. In trivalent americium, the usual kind, the orbital moment cancels the spin, so americium may really have no moment.", "Americium has no stable isotope, so this crystal is radioactive.", "With spin–orbit coupling a gap in r²SCAN+rVV10 is usually too narrow, so it needn't be nearer the real one than the gap without.", "r²SCAN+rVV10 can choose the wrong magnetic order, or give one to a crystal that really has none."], "caution": "Some of these results are doubtful; see the notes after them.", "values": {"formation_energy_eV_per_atom": -1.446, "energy_above_hull_meV_per_atom": 73, "cohesive_energy_eV_per_atom": 4.21, "band_gap_eV": 1.04, "gap_is_direct": false, "least_direct_gap_eV": 1.12, "density_g_per_cm3": 3.35, "volume_Å3_per_atom": 11.63, "magnetic_order": "ferromagnetic", "kind_of_order_is_decided_in_this_method": false, "net_moment_μB_per_formula_unit": 7.0, "formation_energy_with_spin_orbit_eV_per_atom": -1.435, "band_gap_with_spin_orbit_eV": 0.49, "dimensions_of_bonding": 1, "is_polar": false, "nearest_neighbours_Å": {"H–O": 0.99, "S–O": 1.44, "Am–O": 2.49}, "neighbours": {"Am": "8 O at 2.49 to 2.88 Å [distorted AmO₈ hexagonal bipyramid]", "H1": "1 O at 0.99 Å, facing 1 O at 1.77 Å (O–H···O 163°)", "H2 and H3": "1 O at 1.00 to 1.02 Å, facing 1 O at 1.50 to 1.60 Å (O–H···O 175 to 177°)", "S1 and S2": "4 O at 1.44 to 1.56 Å", "O1 and O5": "1 S at 1.44 to 1.45 Å and 1 Am at 2.49 to 2.62 Å", "O2, O3 and O6": "1 H at 0.99 to 1.02 Å and 1 S at 1.53 to 1.56 Å", "O4 and O8": "1 S at 1.44 to 1.47 Å", "O7": "1 S at 1.46 Å and 2 Am at 2.61 and 2.88 Å"}, "lowest_mixture_of_other_formulas": [{"formula": "(H3O)HSO4", "space_group": "P2_1/c", "share_of_atoms": 0.494, "formation_energy_eV_per_atom": -1.214, "structure_is_from": "the Materials Project"}, {"formula": "Am(S2O7)(HSO4)", "space_group": "P2_1/c", "share_of_atoms": 0.395, "formation_energy_eV_per_atom": -1.751, "structure_is_by_analogy": true}, {"formula": "Am2(SO4)3", "space_group": "C2/c", "share_of_atoms": 0.105, "formation_energy_eV_per_atom": -2.173, "structure_is_by_analogy": true}, {"formula": "S", "share_of_atoms": 0.006}], "energy_above_that_mixture_meV_per_atom": 73}, "structure": {"cell": {"a": 4.783, "b": 8.197, "c": 8.593, "alpha": 89.56, "beta": 72.91, "gamma": 77.71}, "sites": [["Am", "1a", 0, 0, 0], ["H", "2i", 0.265, 0.04, 0.4128], ["H", "2i", 0.3115, 0.4656, 0.6431], ["H", "2i", 0.3192, 0.5391, 0.1994], ["S", "2i", 0.0795, 0.3421, 0.2621], ["S", "2i", 0.5178, 0.8231, 0.2645], ["O", "2i", 0.0566, 0.7407, 0.8339], ["O", "2i", 0.163, 0.5472, 0.5995], ["O", "2i", 0.2339, 0.4622, 0.1448], ["O", "2i", 0.2848, 0.2392, 0.3348], ["O", "2i", 0.1835, 0.1613, 0.7382], ["O", "2i", 0.2867, 0.9176, 0.4222], ["O", "2i", 0.4407, 0.896, 0.1226], ["O", "2i", 0.4796, 0.6501, 0.2828]], "relaxed_in": "r²SCAN+rVV10", "before_relaxation": {"source": "a guess, made by putting other elements into another crystal's structure, with its cell estimated from like compounds, by learned potentials and a fit to DFT's volumes", "space_group": "P-1", "cell": {"a": 5.52, "b": 7.91, "c": 8.805, "alpha": 88.3, "beta": 76.57, "gamma": 80.15}, "sites": [["Am", "1a", 0, 0, 0], ["H", "2i", 0.2762, 0.0309, 0.3901], ["H", "2i", 0.2805, 0.4752, 0.6645], ["H", "2i", 0.3155, 0.5273, 0.2065], ["S", "2i", 0.0651, 0.3422, 0.2647], ["S", "2i", 0.4693, 0.8174, 0.2442], ["O", "2i", 0.0444, 0.7485, 0.8345], ["O", "2i", 0.1436, 0.5448, 0.6186], ["O", "2i", 0.2102, 0.4644, 0.1552], ["O", "2i", 0.224, 0.2416, 0.3524], ["O", "2i", 0.2855, 0.1284, 0.7914], ["O", "2i", 0.3117, 0.9036, 0.3999], ["O", "2i", 0.3314, 0.8671, 0.1234], ["O", "2i", 0.4888, 0.6332, 0.2761]]}}, "notes_on_the_results": {"notes": ["The lowest orders that were compared lie within 1 meV per magnetic atom of each other, so in this method the crystal would order only below about 10 K, if at all, unless other pairs of spins couple more strongly.", "The crystal's relaxation moved far from the starting structure.", "Through its 8 O, Am shares edges with 2 Am and 2 S, and corners with 4 S. Through its 4 O, S1 shares a corner with 1 Am. Through its 4 O, S2 shares an edge with 1 Am, and a corner with 1 Am.", "The strongest bonds, judged by their lengths, form chains, and the shortest contact between those is H–O at 1.50 Å. Between atoms other than H it is O–O at 2.52 Å.", "The formation energy is relative to double hcp Am (antiferromagnetic in r²SCAN+rVV10, unlike the real metal), H₂ molecules, orthorhombic S₈ and O₂ molecules.", "The magnetic order is undecided, since the lowest states are too close to rank with confidence.", "The gap depends on the order: in r²SCAN+rVV10 and on the same k-points, another state, with opposed spins and no net moment, has a gap that is 0.10 eV wider.", "The band gap is indirect, from the zone-boundary point k = (0.5, 0.5, 0) to Γ. Both edges of the gap belong to the majority spin. The least direct gap within one spin lies at Γ. r²SCAN puts the filled 5f levels of americium too high and the empty ones too low, so the real gap may be much wider than r²SCAN's, as it was by 1.5 to 2 eV in our tests of three dioxides. Here k is in the reciprocal axes of the conventional cell."]}, "run_times": {"relaxation_and_ground_state": ["r²SCAN+rVV10 single point, 20 runs (spin-polarised): from 11 s (54 atoms, 12 k-points, light settings) to 57 s (54 atoms, 36 k-points, light settings) on 16 vCPUs, summing to 7.9 min.", "r²SCAN+rVV10 relaxation, unconverged, 2 runs (spin-polarised, 30 steps): 8.6 min (54 atoms, 30 k-points) and 14 min (27 atoms, 60 k-points) on 16 vCPUs.", "r²SCAN+rVV10 relaxation, 4 runs (spin-polarised): from 71 s (27 atoms, 72 k-points, 3 steps) to 2.3 min (27 atoms, 144 k-points, 2 steps) on 16 vCPUs, summing to 7.2 min.", "r²SCAN+rVV10 single point with band energies, 3 runs (27 atoms, spin-polarised): from 19 s (24 k-points, bands at 15 k-points) to 2.1 min (144 k-points, bands at 37 k-points) on 16 vCPUs, summing to 3.3 min.", "r²SCAN+rVV10+SOC single point with band energies, 2 runs (27 atoms, 24 k-points): 2.4 min (bands at 15 k-points) and 13 min (with a search for the band edges over many further k-points) on 16 vCPUs (Intel Xeon).", "Together these used 15 vCPU-hours."]}}